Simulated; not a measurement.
{"formula": "Tl2CaMnBr6", "space_group": "R-3", "property": "orbital make-up of the electronic states", "method": {"name": "r²SCAN+U+rVV10 (U = 1.7 eV on Mn), with Löwdin's projections of the states", "program": "our DFT code", "known_error": "In our tests on eleven compounds of Cr to Ni, VASP's U, which acts on other orbitals than our DFT code's, gave the d states 1 to 9 points more of the valence edge, in one made the lowest empty state another band's, and moved the d states' centre up by up to 0.4 eV and the anion's p down by up to 0.6 in the five where those were compared, while another choice of orbitals often changes a share by 10 to 60% of itself."}, "notes": ["Our DFT code projects the states on free atoms' orbitals, made orthogonal by Löwdin's method, and our own script averages over energy, so counts and shares are approximate.", "A shell's centre is the mean energy of the middle 80% of its filled states, over all its element's atoms, and its marks are the means around their 10% and 90% points. Its count includes its share of the bonds, so a formally empty shell has one too.", "Energies are from the valence-band top, and states are counted down to −12 eV, or −17 for Tl 6s, Tl 6p and Br 4p. A shell may have gaps between its marks, so its centre is a mean and needn't be a level. Weight in a distant band can pull a mark far out, and the centre too.", "The U lowers the filled states of the shell that it acts on and raises the empty ones, so these figures depend on its size.", "The shares of the highest filled and the lowest empty state are means over any states that are degenerate with them. Those within 0.3 eV can differ, since a flatter band nearby can outweigh that state.", "The rest of the states lies in shells that aren't named, such as most elements' outer s, or in no orbital, as between the atoms. Most metals' empty p shells aren't projected on, so their neighbours' counts and shares take in part of that weight.", "The empty d shell of Ca is projected on for the shares, and not for the counts.", "The d shell of Ca is wide enough to take in part of the neighbours' states, so its weight in the filled states can be too high.", "These states are calculated without spin–orbit coupling, which would split Br 4p and Tl 6p.", "The remaining notes are on the crystal's structure and ground state.", "In our tests on five chlorides and bromides, the gap in r²SCAN with a U was up to 1.5 eV too narrow.", "With spin–orbit coupling a gap in r²SCAN+U+rVV10 is usually too narrow, so it needn't be nearer the real one than the gap without.", "r²SCAN+U+rVV10 can choose the wrong magnetic order, or give one to a crystal that really has none."], "values": {"filled_shells": {"Tl 6s": {"electrons_per_atom": 2.0, "centre_eV": -3.34, "lower_mark_eV": -4.3, "upper_mark_eV": -0.4}, "Tl 6p": {"electrons_per_atom": 0.8, "centre_eV": null, "lower_mark_eV": null, "upper_mark_eV": -1.0}, "Mn 3d": {"electrons_per_atom": 5.2, "centre_eV": -3.03, "lower_mark_eV": -3.9, "upper_mark_eV": -0.8}, "Br 4p": {"electrons_per_atom": 5.6, "centre_eV": -1.57, "lower_mark_eV": -3.4, "upper_mark_eV": -0.4}}, "shares_within_0.3_eV_of_the_valence_band_top_percent": {"Br 4p": 76, "Mn 3d": 11, "Tl 6s": 9, "Ca 3d": 1, "Tl 6p": 1, "the rest": 1}, "shares_within_0.3_eV_of_the_conduction_band_bottom_percent": {"Tl 6p": 57, "Mn 3d": 28, "Ca 3d": 4, "Br 4p": 3, "Tl 6s": 1, "the rest": 8}, "shares_of_the_highest_filled_state_percent": {"Br 4p": 79, "Tl 6s": 10, "Mn 3d": 9, "Ca 3d": 1, "the rest": 1}, "shares_of_the_lowest_empty_state_percent": {"Tl 6p": 68, "Mn 3d": 22, "Tl 6s": 1, "Br 4p": 1, "Ca 3d": 1, "the rest": 7}}, "structure": {"cell": {"a": 7.734, "c": 18.15}, "sites": [["Tl", "6c", 0, 0, 0.2646], ["Ca", "3a", 0, 0, 0], ["Mn", "3b", 0, 0, 0.5], ["Br", "18f", 0.0157, 0.4316, 0.2496]], "relaxed_in": "r²SCAN+U+rVV10 (U = 1.7 eV on Mn)", "starting_structure": "a calculated one from the Alexandria database"}, "ground_state": {"method": "r²SCAN+U+rVV10", "program": "our DFT code", "energy_above_hull_meV_per_atom": 41, "magnetic_order": "antiferromagnetic"}, "notes_on_the_results": {"notes": ["Part of Tl 6p lies far down, among the s bands, which pull its lower mark down to −13.9 eV, and can pull its centre too, which comes out at −3.74 eV, so neither is given as a value.", "The remaining notes are on the crystal's structure and ground state.", "The spins lie 7.5 Å or more apart and hardly couple, so they would be paramagnetic at all but the lowest temperatures."]}, "run_times": {"this_property": ["Our DFT code, r²SCAN+U+rVV10 single point with density of states, 2 runs (20 atoms, 4×4×4 k-mesh, 9×9×9 k-mesh for the density of states, spin-polarised): 93 s to 3.3 min each on 16 vCPUs.", "Of these, the runs added for the analysis of the shells (methods run: r²SCAN+U+rVV10) used 25 vCPU-minutes.", "Of these, the runs added for the analysis of the band edges (methods run: r²SCAN+U+rVV10) used 53 vCPU-minutes.", "A calculation may also rest on runs that weren't added for it."]}}